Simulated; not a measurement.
{"formula": "Y3Rh2Sn3", "space_group": "P-62m", "property": "optical response and colour of a metal", "method": {"name": "r²SCAN", "program": "dft", "known_error": "In our tests on 21 metals, its reflectance near 633 nm missed the measured one by 4 percentage points in the median, but by 19 to 28 in copper, TiN and AuAl₂, and in an earlier test by 38 in VN."}, "notes": ["The spectrum is that of independent particles, without local fields or spin–orbit coupling. The free electrons' damping isn't calculated, but taken as 0.1 eV. The transitions between bands are smeared by 0.1 eV, and their lifetimes, which would smooth peaks and dips, are left out.", "A reflectance is a flat surface's at normal incidence, and the colour is that of its mirror reflection in daylight. They and ε are means over polarisations. The film is free-standing and has that mean ε, and the sunlight is AM1.5G. The sphere is far smaller than the wavelength, and a value for a range is a mean over photon energy. The dip is the lowest clear local minimum from 390 to 750 nm, and its place is only rough.", "The lowest plasmon is taken as the first energy at which ε₁ rises through zero with an ε₂ under 2, or under 5 if that zero is sharp. The strongest peak of energy loss can lie far higher. Over 8 eV ε₁ often grazes zero, so the plasmon can be many eV wide, and another zero could have counted. Its energy hasn't been tested against measurement."], "caution": "The crystal's structure or ground state is in some doubt; see the notes after the results.", "values": {"unscreened_plasma_energy_of_free_electrons_eV": 4.1, "least_unscreened_plasma_energy_over_polarisations_eV": 3.35, "polarisation_of_plasmon_and_onset": "along c", "lowest_plasmon_eV": 14.39, "interband_onset_eV": null, "reflectance_percent": {"450 nm": 46, "550 nm": 53, "633 nm": 56, "650 nm": 56}, "permittivity_at_633_nm": {"ε1": -2.4, "ε2": 16}, "dip_in_reflectance": {"wavelength_nm": 470, "reflectance_percent": 45}, "interband_ε2": {"0.5 eV": 67, "0.75 eV": 55, "1 eV": 39, "1.25 eV": 30, "1.5 eV": 25, "2 eV": 15, "3 eV": 14, "5 eV": 7.1}, "plasmonic_quality_−ε1/ε2_at_633_nm": 0.15, "colour_CIELAB": {"L*": 78, "a*": 2, "b*": 7, "C*": 7}, "sunlight_absorbed_by_an_opaque_piece_percent": 40, "daylight_through_a_10_nm_film_percent": 30, "width_of_hyperbolic_range_eV": 0.0, "absorption_of_a_small_sphere_in_water_um2_per_um3": {"400 to 700 nm": 18, "700 to 1350 nm": 4.9}, "mean_interband_ε2_from_800_to_2500_nm": 42}, "structure": {"cell": {"a": 7.556, "c": 3.696}, "sites": [["Y", "3f", 0.4069, 0, 0], ["Rh", "2d", "1/3", "2/3", 0.5], ["Sn", "3g", 0.7465, 0, 0.5]], "relaxed_in": "r²SCAN", "starting_structure": "a calculated one from the Alexandria database"}, "ground_state": {"method": "r²SCAN", "program": "dft", "energy_above_hull_meV_per_atom": 85, "magnetic_order": "none"}, "notes_on_the_results": {"notes": ["The free electrons' plasma energy is 4.10 eV (3.3 across c and 5.3 along c). The plasmon is given for light polarised along c, where the crystal conducts best. That polarisation's ε₁ first rises through zero at 2.63 eV, but with an ε₂ of 10 that is too damped to count as a plasmon. The lowest zero that is sharp, or has little loss, is the plasmon at 14.39 eV.", "For light polarised along c, the ε₂ of the transitions between bands is already over 1 at 0.3 eV, the lowest energy that is looked at, so no onset is given. A clear window, in which it stays under 1 just above the plasmon, is looked for only where the plasmon lies under 5 eV.", "At 633 nm, by axis, ε is 1.9 + 17i across c and −11 + 12i along c. Depending on the polarisation, it reflects 50% across c and 68% along c, a contrast of 19 points by the unrounded values.", "The absorption of a small sphere of it in water has no strong, clear peak between 0.5 and 5 eV, but rises to 73 μm² per μm³ by 5 eV. The sphere's plasmon needs ε₁ near −3.5 and a small ε₂.", "From 2.69 eV to 3.24 eV, ε₁ is negative for one polarisation and positive for another, and that is the widest of several such stretches. But to count as hyperbolic it has to be larger in size than ε₂ in both, and no such range is 0.05 eV wide. Within that stretch it comes nearest at 2.84 eV, where ε is 2.4 + 16i across c and −0.67 + 11i along c.", "The remaining notes are on the crystal's structure and ground state.", "Another structure of this formula, one built by analogy with a form of Y₃Rh₂Si₃, in space group Cmcm, lies 80 meV per atom below the crystal."]}, "run_times": {"this_property": ["r²SCAN single point with independent-particle optics (8 atoms, 432 k-points, 134 bands, k·p interpolation between the k-points): 97 s on 4 vCPUs (Intel Xeon)."]}}